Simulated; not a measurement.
{"formula": "Cs3HI2", "space_group": "P-3m1", "property": "refractive index and optical absorption", "method": {"name": "r²SCAN+rVV10 by independent particles, moved to HSE06's gap, without excitons, local fields, phonons or spin–orbit coupling", "program": "dft", "known_error": "In our tests on 54 crystals with direct gaps over 1.2 eV, it missed the refractive index measured below the gap by 3% on average, while Abbe numbers were about a quarter too high, and absorption near the edge was often only half the measured."}, "notes": ["The onsets rest on HSE06's gap, which is too narrow in such halides, and leave out excitons, which lower a real edge and so take back part of that error. In our tests on five, that gap lay from 1.5 eV under the measured edge of absorption to 0.3 above it.", "The remaining notes are on the crystal's structure and ground state.", "The gap in r²SCAN+rVV10 is typically 20 to 30% too narrow, by our tests."], "values": {"refractive_index_at_long_wavelengths": 1.71, "electronic_permittivity": 2.91, "refractive_index_at_589_nm": 1.75, "refractive_index_at_589_nm_by_polarisation": {"across c": 1.74, "along c": 1.76}, "birefringence_at_long_wavelengths": 0.018, "birefringence_at_589_nm": 0.021, "abbe_number": 24, "onset_of_direct_absorption_at_1_per_μm_eV": 4.21, "onset_above_band_gap_eV": 0.17, "onset_of_direct_absorption_at_10_per_μm_eV": 4.62, "direct_absorption_at_589_nm_per_μm": 0, "efficiency_of_an_ideal_solar_cell_0.5_μm_thick_by_direct_absorption_percent": 0.0}, "structure": {"cell": {"a": 5.091, "c": 12.652}, "sites": [["Cs", "1a", 0, 0, 0], ["Cs", "2d", "1/3", "2/3", 0.378], ["H", "1b", 0, 0, 0.5], ["I", "2d", "1/3", "2/3", 0.8105]], "relaxed_in": "r²SCAN+rVV10", "starting_structure": "a calculated one from the Open Quantum Materials Database"}, "ground_state": {"method": "r²SCAN+rVV10", "program": "dft", "energy_above_hull_meV_per_atom": 58, "magnetic_order": "none"}, "notes_on_the_results": {"notes": ["Every transition is moved up by 0.66 eV, which makes the least direct gap 4.18 eV, as in HSE06. The band gap in HSE06 is 4.04 eV, and without phonons nothing is absorbed between the two.", "The transition across r²SCAN+rVV10's least direct gap, at A, is allowed: its Kane energy 2|p|²/m is 1.45 eV, as a mean over polarisations (0.00 across c and 4.4 along c).", "The polarisations' onsets lie close together: their spread, from where one reaches 1 per μm to where all do, is 0.07 eV.", "Up to 11 eV, the mean ε₂, smoothed by 0.1 eV, has peaks of 1.0 at 4.9 eV, 3.7 at 6.7 eV, 3.3 at 7.2 eV and 4.3 at 8.8 eV."]}, "run_times": {"this_property": ["HSE06 single point with band energies (6 atoms, 36 k-points, bands at 4 k-points): 15 s on 16 vCPUs (Intel Xeon).", "r²SCAN+rVV10 single point with independent-particle optics (6 atoms, 72 k-points, 78 bands, k·p interpolation between the k-points): 28 s on 4 vCPUs (Intel Xeon).", "r²SCAN+rVV10 single point with independent-particle optics (6 atoms, 72 k-points, 1 k-point for the optics, 21 empty bands): 17 s on 4 vCPUs (Intel Xeon).", "Together these used 7.0 vCPU-minutes."]}}